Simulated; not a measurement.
{"formula": "KCuMnCl5", "space_group": "C2/c", "property": "orbital make-up of the electronic states", "method": {"name": "r²SCAN+U+rVV10 (U = 1.7 eV on Mn), with Löwdin's projections of the states", "program": "our DFT code", "known_error": "In our tests on eleven compounds of Cr to Ni, VASP's U, which acts on other orbitals than our DFT code's, gave the d states 1 to 9 points more of the valence edge, in one made the lowest empty state another band's, and moved the d states' centre up by up to 0.4 eV and the anion's p down by up to 0.6 in the five where those were compared, while another choice of orbitals often changes a share by 10 to 60% of itself."}, "notes": ["Our DFT code projects the states on free atoms' orbitals, made orthogonal by Löwdin's method, and our own script averages over energy, so counts and shares are approximate.", "A shell's centre is the mean energy of the middle 80% of its filled states, over all its element's atoms, and its marks are the means around their 10% and 90% points. Its count includes its share of the bonds, so a formally empty shell has one too.", "Energies are from the valence-band top, and states are counted down to −12 eV, or −17 for K 3p and Cl 3p. A shell may have gaps between its marks, so its centre is a mean and needn't be a level. Weight in a distant band can pull a mark far out, and the centre too.", "The U lowers the filled states of the shell that it acts on and raises the empty ones, so these figures depend on its size.", "The shares of the highest filled and the lowest empty state are means over any states that are degenerate with them. Those within 0.3 eV can differ, since a flatter band nearby can outweigh that state.", "The rest of the states lies in shells that aren't named, such as most elements' outer s, or in no orbital, as between the atoms. Most metals' empty p shells aren't projected on, so their neighbours' counts and shares take in part of that weight.", "The remaining notes are on the crystal's structure and ground state.", "r²SCAN binds monovalent Cu in halides too weakly against divalent Cu and the metal, by 0.3 to 0.5 eV for each Cu atom in our tests against measurement. So it makes the real CuCl, CuBr and CuI unstable, and halides with less Cu too stable.", "r²SCAN+U+rVV10 can choose the wrong magnetic order, or give one to a crystal that really has none."], "caution": "The crystal's structure or ground state is in some doubt; see the notes after the results.", "structure": {"cell": {"a": 7.848, "b": 11.712, "c": 9.15, "beta": 110.86}, "sites": [["K", "4e", 0, 0.333, 0.25], ["Cu", "4e", 0, 0.6742, 0.25], ["Mn", "4a", 0, 0, 0], ["Cl", "4e", 0, 0.0708, 0.25], ["Cl", "8f", 0.0816, 0.2061, 0.5934], ["Cl", "8f", 0.1687, 0.4473, 0.9368]], "relaxed_in": "r²SCAN+U+rVV10 (U = 1.7 eV on Mn)", "starting_structure": "a calculated one from the Alexandria database"}, "values": {"filled_shells": {"K 3p": {"electrons_per_atom": 6.0, "centre_eV": -12.27, "lower_mark_eV": -12.3, "upper_mark_eV": -12.2}, "Cu 3d": {"electrons_per_atom": 9.4, "centre_eV": -2.35, "lower_mark_eV": -4.2, "upper_mark_eV": -0.9}, "Mn 3d": {"electrons_per_atom": 5.2, "centre_eV": -3.42, "lower_mark_eV": -4.8, "upper_mark_eV": -1.3}, "Cl 3p": {"electrons_per_atom": 5.6, "centre_eV": -2.77, "lower_mark_eV": -4.7, "upper_mark_eV": -1.2}}, "shares_within_0.3_eV_of_the_valence_band_top_percent": {"Cl 3p": 56, "Mn 3d": 26, "Cu 3d": 15, "the rest": 3}, "shares_within_0.3_eV_of_the_conduction_band_bottom_percent": {"Cu 3d": 52, "Cl 3p": 41, "Mn 3d": 4, "the rest": 3}, "shares_of_the_highest_filled_state_percent": {"Cl 3p": 61, "Mn 3d": 30, "Cu 3d": 6, "the rest": 3}, "shares_of_the_lowest_empty_state_percent": {"Cu 3d": 60, "Cl 3p": 36, "Mn 3d": 1, "the rest": 3}, "other_spins_edge_below_the_valence_band_top_eV": 0.88, "other_spins_edge_above_the_conduction_band_bottom_eV": 3.54, "top_and_bottom_have_opposite_spins": false}, "ground_state": {"method": "r²SCAN+U+rVV10", "program": "our DFT code", "energy_above_hull_meV_per_atom": 53, "magnetic_order": "ferrimagnetic"}, "notes_on_the_results": {"notes": ["The highest energy at which K 3p holds most of the states is −12.20 eV, and the next band begins 6.50 eV above that.", "The remaining notes are on the crystal's structure and ground state.", "The gap depends on the magnetic order: on the k-points of the final runs in r²SCAN+U+rVV10, an order with opposed spins at +4.8 meV per Cu or Mn atom has a gap of about 0.5 eV, where the given order has none.", "The electrons with a U may settle in several states, and this is the lowest that a search found in this cell.", "The crystal has moments on Cu, which has no U, and in our tests on such compounds so narrow a gap in r²SCAN+U+rVV10 was typically a seventh of HSE06's."]}, "run_times": {"this_property": ["Our DFT code, r²SCAN+U+rVV10 single point with density of states (16 atoms, 144 k-points, 567-point k-mesh for the density of states, spin-polarised): 74 s on 16 vCPUs (AMD EPYC)."]}}